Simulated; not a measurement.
{"formula": "C4H12Cl4S2Sn", "space_group": "P2_1/c", "property": "electric field gradients and quadrupole couplings", "method": {"name": "r²SCAN+rVV10", "program": "dft", "known_error": "In our tests on 74 crystals, 83 quadrupole couplings of various elements lay typically 10% from the measured ones, and within 25% four times in five, though small ones can be far off."}, "notes": ["The gradients are for atoms at rest. Vzz is the tensor's principal value of largest size. A coupling is the size of eQVzz/h, for the isotope's tabulated quadrupole moment Q (Stone, IAEA, INDC(NDS)-0833, 2021). A site's number counts its element's sites in the structure's order.", "Spin–orbit coupling is left out, which can move the gradients at and beside Sn. In our tests it moved some heavy elements' by next to nothing, and Bi's in Bi₂Se₃ by over half.", "Our tests had no ²H. Where water or a CH₃, NH₃ or NH₄ group turns, a measured coupling is an average, and can be far smaller.", "The remaining notes are on the crystal's structure and ground state.", "In a crystal of molecules, the gap in r²SCAN+rVV10 was typically 35 to 45% narrower than by G₀W₀ in our tests."], "structure": {"cell": {"a": 6.435, "b": 12.407, "c": 8.54, "beta": 117.6}, "sites": [["Sn", "2a", 0, 0, 0], ["C", "4e", 0.1184, 0.2288, 0.6204], ["C", "4e", 0.4533, 0.1335, 0.3536], ["H", "4e", -0.0009, 0.2545, 0.6711], ["H", "4e", 0.0197, 0.1997, 0.4854], ["H", "4e", 0.2366, 0.166, 0.7032], ["H", "4e", 0.3291, 0.1101, 0.401], ["H", "4e", 0.4224, 0.5689, 0.125], ["H", "4e", 0.4547, 0.7074, 0.0831], ["S", "4e", 0.2989, 0.1603, 0.1197], ["Cl", "4e", 0.138, 0.5407, 0.2844], ["Cl", "4e", 0.2898, 0.6225, 0.71]], "relaxed_in": "r²SCAN+rVV10", "starting_structure": "a measured one from the Crystallography Open Database"}, "values": {"sites": {"Sn": {"Vzz_1e21_V_per_m2": 2.31, "asymmetry": 0.13}, "C1": {"Vzz_1e21_V_per_m2": 3.37, "asymmetry": 0.03}, "C2": {"Vzz_1e21_V_per_m2": 3.42, "asymmetry": 0.04}, "H1": {"Vzz_1e21_V_per_m2": 2.73, "asymmetry": 0.03, "isotope": "2H", "quadrupole_coupling_size_MHz": 0.189, "highest_NQR_line_MHz": 0.143}, "H2": {"Vzz_1e21_V_per_m2": 2.77, "asymmetry": 0.06, "isotope": "2H", "quadrupole_coupling_size_MHz": 0.192, "highest_NQR_line_MHz": 0.146}, "H3": {"Vzz_1e21_V_per_m2": 2.72, "asymmetry": 0.03, "isotope": "2H", "quadrupole_coupling_size_MHz": 0.188, "highest_NQR_line_MHz": 0.142}, "H4": {"Vzz_1e21_V_per_m2": 2.76, "asymmetry": 0.04, "isotope": "2H", "quadrupole_coupling_size_MHz": 0.191, "highest_NQR_line_MHz": 0.145}, "H5": {"Vzz_1e21_V_per_m2": 2.81, "asymmetry": 0.05, "isotope": "2H", "quadrupole_coupling_size_MHz": 0.194, "highest_NQR_line_MHz": 0.148}, "H6": {"Vzz_1e21_V_per_m2": 2.74, "asymmetry": 0.04, "isotope": "2H", "quadrupole_coupling_size_MHz": 0.189, "highest_NQR_line_MHz": 0.144}, "S": {"Vzz_1e21_V_per_m2": -16.0, "asymmetry": 0.71, "isotope": "33S", "quadrupole_coupling_size_MHz": 26.9, "highest_NQR_line_MHz": 14.5}, "Cl1": {"Vzz_1e21_V_per_m2": 17.7, "asymmetry": 0.16, "Vzz_axis": "towards a neighbouring Sn", "isotope": "35Cl", "quadrupole_coupling_size_MHz": 35.0, "highest_NQR_line_MHz": 17.6}, "Cl2": {"Vzz_1e21_V_per_m2": 18.0, "asymmetry": 0.14, "Vzz_axis": "towards a neighbouring Sn", "isotope": "35Cl", "quadrupole_coupling_size_MHz": 35.6, "highest_NQR_line_MHz": 17.9}}}, "ground_state": {"method": "r²SCAN+rVV10", "program": "dft", "energy_above_hull_meV_per_atom": 0, "magnetic_order": "none"}, "notes_on_the_results": {"notes": ["By Löwdin's projections, Cl1's p orbital along the axis of Vzz holds 1.62 electrons, and the two across it 1.94 each on average; Cl2's p orbital along the axis of Vzz holds 1.62 electrons, and the two across it 1.94 each on average. These counts move charge from anions to cations, so they compare only between sites with like neighbours, and to about 0.03 electron. In our tests such counts followed large changes of a gradient, but not always those of about 10%."]}, "run_times": {"this_property": ["r²SCAN+rVV10 single point with electric field gradients (46 atoms, 90 k-points): 14 s on 16 vCPUs (AMD EPYC).", "r²SCAN+rVV10 single point (46 atoms, 90 k-points): 30 s on 16 vCPUs (AMD EPYC).", "Together these used 12 vCPU-minutes."]}}